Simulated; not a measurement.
{"formula": "SrRu2Al10", "space_group": "Cmcm", "property": "orbital make-up of the electronic states", "method": {"name": "r²SCAN, with Löwdin's projections of the states", "program": "our DFT code", "known_error": "In our tests on 61 crystals, our DFT code and VASP agreed within 0.05 eV on a centre and 1 point on a share nine times in ten, but another choice of orbitals often changes a share by 10 to 60% of itself, and typically moves a centre by 0.1 eV, or by 0.3 for an early metal's d and 0.7 for a metal's p."}, "notes": ["Our DFT code projects the states on free atoms' orbitals, made orthogonal by Löwdin's method, and our own script averages over energy, so counts and shares are approximate.", "A shell's centre is the mean energy of the middle 80% of its filled states, over all its element's atoms, and its marks are the means around their 10% and 90% points. Its count includes its share of the bonds, so a formally empty shell has one too.", "Energies are from the Fermi level, and states are counted down to −12 eV, or −17 for Al 3p. A shell may have gaps between its marks, so its centre is a mean and needn't be a level. Weight in a distant band can pull a mark far out, and the centre too.", "Densities of states are of both spins, and are converged to about 5%, except beside narrow peaks and in dips. Those at the Fermi level are averaged over about 0.1 eV, so beside a steep edge they take in its tail.", "The rest of the states lies in shells that aren't named, such as most elements' outer s, or in no orbital, as between the atoms. Most metals' empty p shells aren't projected on, so their neighbours' counts and shares take in part of that weight.", "The empty d shell of Sr is projected on for the shares, and not for the counts.", "The d shell of Sr is wide enough to take in part of the neighbours' states, so its weight at the Fermi level can be too high."], "structure": {"cell": {"a": 9.117, "b": 10.307, "c": 9.183}, "sites": [["Sr", "4c", 0, 0.1203, 0.25], ["Ru", "8d", 0.25, 0.25, 0], ["Al", "8e", 0.229, 0, 0], ["Al", "8f", 0, 0.1636, 0.6012], ["Al", "8f", 0, 0.3775, 0.0489], ["Al", "8g", 0.1497, 0.6285, 0.25], ["Al", "8g", 0.2279, 0.3634, 0.25]], "relaxed_in": "r²SCAN", "starting_structure": "a calculated one from the Alexandria database"}, "values": {"filled_shells": {"Ru 4d": {"electrons_per_atom": 7.7, "centre_eV": -2.52, "lower_mark_eV": -4.8, "upper_mark_eV": -0.9}, "Al 3p": {"electrons_per_atom": 2.2, "centre_eV": -3.71, "lower_mark_eV": -7.9, "upper_mark_eV": -0.8}}, "states_at_the_fermi_level_per_eV_per_atom": 0.33, "mean_states_per_eV_per_atom_in_ranges_from_the_fermi_level": {"−1.5 to 0 eV": 0.48, "−0.3 to 0 eV": 0.38, "0 to 0.3 eV": 0.26, "0 to 1.5 eV": 0.25}, "shares_at_the_fermi_level_percent": {"Al 3p": 53, "Ru 4d": 22, "Sr 4d": 7, "the rest": 18}, "states_at_the_fermi_level_per_eV_per_atom_of_its_element": {"Sr 4d": 0.32, "Ru 4d": 0.47, "Al 3p": 0.23}}, "ground_state": {"method": "r²SCAN", "program": "our DFT code", "energy_above_hull_meV_per_atom": 1, "magnetic_order": "none"}, "notes_on_the_results": {"notes": ["Within 1.5 eV of the Fermi level the density of states, per eV and atom and averaged over about 0.1 eV, is highest (0.66) at −1.20 eV. Within 1.5 eV of the Fermi level it is lowest (0.16) at +0.70 eV."]}, "run_times": {"this_property": ["Our DFT code, r²SCAN single point with density of states, 2 runs (26 atoms, 100 k-points, 700-point k-mesh for the density of states): 39 to 47 s each on 16 vCPUs (AMD EPYC).", "Of these, the runs added for the analysis of the shells (methods run: r²SCAN) used 10 vCPU-minutes.", "Of these, the runs added for the analysis of the Fermi level (methods run: r²SCAN) used 13 vCPU-minutes.", "A calculation may also rest on runs that weren't added for it."]}}